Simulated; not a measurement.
{"formula": "SrMg4Pd2", "space_group": "P4_2/mnm", "property": "electric field gradients and quadrupole couplings", "method": {"name": "r²SCAN", "program": "our DFT code", "known_error": "In our tests on 74 crystals, 83 quadrupole couplings of various elements lay typically 10% from the measured ones, and within 25% four times in five, though small ones can be far off."}, "notes": ["The gradients are for atoms at rest. Vzz is the tensor's principal value of largest size. A coupling is the size of eQVzz/h, for the isotope's tabulated quadrupole moment Q (Stone, IAEA, INDC(NDS)-0833, 2021).", "The gradient at Pd is what is left of large parts that cancel. In our repeats of gradients over 0.3 × 10²¹ V/m² that passed our other checks, our DFT code's and VASP's sizes differed by over a quarter at 3 of 36 sites of Pd and 12 of 55 of Pt."], "caution": "Some of these results are doubtful; see the notes after them.", "values": {"sites": {"Sr": {"Vzz_1e21_V_per_m2": 2.27, "asymmetry": 0.02, "isotope": "87Sr", "quadrupole_coupling_size_MHz": 16.8, "highest_NQR_line_MHz": 2.79}, "Mg": {"Vzz_1e21_V_per_m2": 1.37, "asymmetry": 0.45, "Vzz_axis": "at right angles to c", "isotope": "25Mg", "quadrupole_coupling_size_MHz": 6.61, "highest_NQR_line_MHz": 1.91}, "Pd": {"Vzz_1e21_V_per_m2": 5.43, "asymmetry": 0.76, "isotope": "105Pd", "quadrupole_coupling_size_MHz": 86.7, "highest_NQR_line_MHz": 23.8}}}, "structure": {"cell": {"a": 8.321, "c": 4.426}, "sites": [["Sr", "2a", 0, 0, 0], ["Mg", "8i", 0.162, 0.5882, 0], ["Pd", "4f", 0.2716, 0.2716, 0]], "relaxed_in": "r²SCAN", "starting_structure": "a calculated one from the Alexandria database"}, "ground_state": {"method": "r²SCAN", "program": "our DFT code", "energy_above_hull_meV_per_atom": 5, "magnetic_order": "none"}, "notes_on_the_results": {"notes": ["At Sr and Pd, a coarser mesh of k-points may change the gradient by up to a quarter, or by 0.04 × 10²¹ V/m² where it is small."]}, "run_times": {"this_property": ["Our DFT code, r²SCAN single point with electric field gradients (14 atoms, 648 k-points): 15 s on 16 vCPUs (AMD EPYC).", "Our DFT code, r²SCAN single point with electric field gradients (14 atoms, 300 k-points): 23 s on 4 vCPUs (AMD EPYC).", "Together these used 5.5 vCPU-minutes."]}}